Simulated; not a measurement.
{"formula": "LaRhO3", "space_group": "Pnma", "property": "point defect", "of": {"defect": "C on O's site", "site": ["O", "4c", 0.4759, 0.25, 0.5966]}, "method": {"name": "r²SCAN supercell at one k-point, searched from several starting structures in PBEsol, corrected for its size, and set against HSE06's band edges", "program": "VASP 6.6.1, with our DFT code for the band edges and the permittivity, and pydefect 0.10.1 for the correction", "known_error": "Twenty-four acceptors' levels were 0.26 eV from measured ones on average, and mostly too deep; formation energies were 0.5 eV off for Schottky and Frenkel pairs, nearly all in halides, and a like calculation of neutral oxygen vacancies was 0.8 eV off."}, "notes": ["O₂ is taken as no richer than at 1000 K and 1 bar, and all else is at 0 K.", "Each charge's spin was chosen at a k-point that splits degenerate levels, and in PBEsol unless another came close there, so a higher one may be the true one. Only the nearest neighbours are listed, so longer bonds may be left out."], "caution": "Some of these results are doubtful; see the notes after them.", "values": {"host_band_gap_eV": 2.13, "stable_charges": [1, 0, -1], "further_charges_may_be_stable": true, "transition_levels": [{"charges": "+1/0", "above_valence_band_eV": 1.24, "below_conduction_band_eV": 0.89}, {"charges": "0/-1", "above_valence_band_eV": null, "below_conduction_band_eV": null}], "formation_energy_with_fermi_level_at_valence_band_top_eV": {"+1": 4.46, "0": 5.7, "-1": null}, "formation_energy_with_fermi_level_in_mid_gap_eV": 5.53, "growth_for_these_energies": {"favours_the_defect": "most", "chemical_potentials_from_elements_at_0_K_eV": {"C": -1.99, "O": -1.49}, "in_equilibrium_with": ["elemental Rh", "solid La₂O₂(CO₃) from the Materials Project"]}, "unpaired_electrons": {"+1": 1, "0": 0, "-1": null}, "capture_of_a_carrier": {"charge_before": 0, "captures": "hole", "zero_phonon_line_eV": 1.24, "relaxation_energy_eV": 0.32, "mean_phonon_energy_meV": 58, "huang_rhys_factor": 5.6, "classical_barrier_to_nonradiative_capture_eV": 0.65, "emission_peak_if_radiative_eV": 0.92, "emission_width_at_300_K_eV": 0.36}}, "structure": {"cell": {"a": 5.751, "b": 7.904, "c": 5.516}, "sites": [["La", "4c", 0.0616, 0.25, 0.4843], ["Rh", "4a", 0, 0, 0], ["O", "4c", 0.4759, 0.25, 0.5966], ["O", "8d", 0.2004, 0.5493, 0.6951]], "relaxed_in": "r²SCAN", "starting_structure": "a measured one from the Crystallography Open Database"}, "ground_state": {"method": "r²SCAN", "program": "our DFT code", "energy_above_hull_meV_per_atom": 0, "magnetic_order": "none"}, "notes_on_the_results": {"notes": ["Charges from +2 to −2 were calculated, in a supercell of 80 atoms whose images lie 11.0 Å apart. There, at one mean-value k-point, away from Γ, VASP relaxed 18 defect structures with PBEsol, and then, with r²SCAN, the best at each charge that the defect held. A relaxation stops, often at its first step in the second functional, once it is predicted to gain under 4 meV more in the first or 8 meV in the second, and that gain is counted. One that runs out of steps may have up to 50 meV left. The size correction (after Kumagai and Oba) uses a static permittivity of 21 to 22 by axis. Of two sites it is on the one that is lowest at a charge of −2, by 0.12 eV in PBEsol. Its other charges were started only there, and on another site its levels may differ.", "Aligned by the mean electrostatic potential, HSE06's valence-band top lies 1.00 eV below r²SCAN's, and its conduction-band bottom 0.32 eV above r²SCAN's, whose gap is 0.81 eV with the supercell's settings. Unless it is said below, a deep level stays put while those edges move, so its depth changes by that edge's shift.", "It isn't clear whether one of its orbitals shifts with a band edge from r²SCAN to HSE06, which leaves its acceptor level (between 1.70 and 2.02 eV above the valence-band top) and its level (−1/−2) unsettled.", "At a charge of −2, with two unpaired electrons and 52% of the atoms' spin on two Rh, it has 2 Rh at 1.81 Å and 2 La at 2.53 to 2.69 Å, where O had 2 Rh at 2.05 Å and 2 La at 2.36 to 2.46 Å. At a charge of −1, with one unpaired electron and 51% of the atoms' spin on one Rh, it has 2 Rh at 1.80 to 1.85 Å and 2 La at 2.53 to 2.69 Å, where O had 2 Rh at 2.05 Å and 2 La at 2.36 to 2.46 Å. At a charge of 0, it has 2 Rh at 1.84 Å and 2 La at 2.54 to 2.68 Å, where O had 2 Rh at 2.05 Å and 2 La at 2.36 to 2.46 Å. At a charge of +1, with one unpaired electron and 64% of the atoms' spin on two Rh and one C, it has 2 Rh at 1.82 Å and 1 La at 2.65 Å, where O had 2 Rh at 2.05 Å and 2 La at 2.36 to 2.46 Å (of which 1 La is now 2.74 Å away).", "At a charge of 0 the defect can capture a hole from the valence-band top, which frees 1.24 eV. The atoms then move, by 1.5 amu^½ Å in mass-weighted distance, and give 0.32 eV to phonons, so the emission peaks at 0.92 eV. Of that relaxation, 0.08 eV is the correction for the cell's size, mostly for the ions' polarisation beyond it. The motion and its forces are only those within the cell. By the forces that set off that motion, the phonons' mean energy is 58 meV, and so the Huang–Rhys factor is 5.6. That makes the band 0.32 eV wide at half its height in the cold, and 0.36 eV at 300 K. The two states' parabolas cross 0.65 eV up, which is the classical barrier to capture without light. Any error in HSE06's gap passes into these energies. Stiff modes rule the phonons' mean energy, so the Huang–Rhys factor is a lower bound. In our tests in GaN, this method's emission peaks were 0.15 to 0.9 eV too low.", "The spin isn't settled, since with three unpaired electrons the charge of −1 lies only about 0.08 eV higher than with one. This method has missed carriers that trap themselves on low-spin Co in its oxides, so it may miss one on Rh here, and a level near a band edge may in truth be deeper.", "At a charge of −2 the last electron lies on the host, is repelled by the defect, and is bound by less than the conduction-band bottom moves from r²SCAN to HSE06, so that charge isn't counted. Whether a charge more negative than −1 is stable isn't known, since that turns on an energy that this method can't give.", "These numbers aren't settled, and are only for information. With the Fermi level at the valence-band top, the formation energy came out at 5.60 eV at a charge of +2, 7.40 eV at −1 and 9.26 eV at −2. Counted from the valence-band top, the runs put the level (0/−1) at 1.70 eV and the level (−1/−2) at 1.85 eV.", "The remaining notes are on the crystal's structure and ground state.", "Learned potentials relaxed some other structures of this formula and put them higher, and DFT didn't calculate them, so one may still be lower.", "In our tests on compounds of Rh, Ir, Pd, Pt or Au with oxygen or a halogen, so narrow a gap in r²SCAN was typically 45 to 65% narrower than HSE06's, which may itself be too wide."]}, "run_times": {"this_property": ["Our DFT code, r²SCAN single point (20 atoms, 36 k-points): 9 s on 4 vCPUs (AMD EPYC).", "Our DFT code, HSE06 single point with band energies (20 atoms, 64 k-points, bands at 1 k-point): 3.4 min on 16 vCPUs (AMD EPYC).", "Our DFT code, r²SCAN single point with band energies (20 atoms, 90 k-points, bands at 4 k-points): 16 s on 4 vCPUs (AMD EPYC).", "Our DFT code, r²SCAN DFPT Γ-point phonons, permittivity and Born charges with their ground state (20 atoms, 96 k-points, further k-points of its own for the field's response): 2.0 min on 16 vCPUs (AMD EPYC).", "pydefect, finite-size charge corrections, 21 runs: 2 to 3 s each on 4 vCPUs (AMD EPYC), summing to 55 s.", "Its runs, timed or not, include those on the perfect crystal, and any on an element, but not those behind its hull of competing phases."]}}